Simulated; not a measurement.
{"formula": "Ba2Al7Si", "space_group": "P-4m2", "property": "surface energy and work function", "of": {"face": "(0 0 1)", "terminations": ["Al, with AlSi at 1.35 Å beneath it as cut", "Ba, with Al at 1.36 Å and 2 Al at 2.81 Å beneath it as cut"]}, "method": {"name": "r²SCAN on a slab", "program": "dft", "known_error": "In our r²SCAN tests, work functions were 0.2 eV too low on average and up to 0.7 (37 faces of 16 crystals), and five elements' mean surface energies within 21% of measurement; compounds' are untested."}, "notes": ["The surface stress is rough: in our test on one face of a metal, it went from 0.8 to 1.9 N/m with the mesh and the thickness.", "The cut breaks 28.4 Ba–Al (3.52 to 3.55 Å), 9.5 Ba–Si (3.55 Å) and 4.7 Al–Al (2.71 Å) bonds per nm², for the two new faces together.", "The slab's two sides differ, so its energy and stress are their means, and any pair of numbers is in the order of the terminations.", "The slab is bare and stoichiometric. A learned potential (PET-OMat) chose its cut and starting positions, from which r²SCAN relaxed it, with its middle held. A reconstruction may have been missed, and no other thickness was tried."], "structure": {"cell": {"a": 4.599, "c": 11.025}, "sites": [["Ba", "2g", 0, 0.5, 0.2549], ["Al", "1a", 0, 0, 0], ["Al", "1b", 0.5, 0.5, 0], ["Al", "1c", 0.5, 0.5, 0.5], ["Al", "2g", 0, 0.5, 0.6221], ["Al", "2g", 0, 0.5, 0.868], ["Si", "1d", 0, 0, 0.5]], "relaxed_in": "r²SCAN", "starting_structure": "a calculated one from the Alexandria database", "slab": {"atoms": 10, "thickness_A": 11.0, "surface_cell": {"a": 4.6, "b": 4.6, "gamma": 90.0}}}, "values": {"mean_surface_energy_J_per_m2": 1.05, "work_function_eV": [4.13, 2.01], "mean_tensile_surface_stress_averaged_over_directions_N_per_m": 0.8, "outer_atoms_move_out_from_slab_middle_A": [{"Al": -0.1}, {"Ba": -0.13}]}, "ground_state": {"method": "r²SCAN", "program": "dft", "energy_above_hull_meV_per_atom": 46, "magnetic_order": "none"}, "notes_on_the_results": {"notes": ["Another cut of this face gives 1.01 J/m², as the mean of its two sides."]}, "run_times": {"this_property": ["The learned potential PET-OMat, first guess at the structure, which DFT may not use (10 atoms): 12 s on 4 vCPUs (AMD EPYC).", "The learned potential PET-OMat, screening and relaxations of candidate slabs, 3 runs (at most 112 atoms): from 26 s (1 face) to 6.0 min (13 faces) on 16 vCPUs, summing to 6.9 min.", "r²SCAN relaxation in a fixed cell, 4 runs (cell with vacuum): from 8 s (10 atoms, 64 k-points, 4 steps) to 48 s (40 atoms, 18 k-points, 5 steps) on 16 vCPUs, summing to 2.1 min.", "r²SCAN single point, 4 runs: from 32 s (10 atoms, 144 k-points, cell with vacuum) to 5.0 min (40 atoms, 45 k-points, cell with vacuum) on 4 vCPUs (Intel Xeon), summing to 8.4 min.", "r²SCAN single point, 4 runs: from 12 s (10 atoms, 864 k-points) to 37 s (30 atoms, 60 k-points, cell with vacuum) on 16 vCPUs (Intel Xeon), summing to 97 s.", "Together these used 3.4 vCPU-hours.", "These runs were for 4 cuts of its faces together."]}}